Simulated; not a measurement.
{"formula": "Na3PtRh3O8", "space_group": "R-3m", "property": "band gap", "method": {"name": "HSE06, without phonons or spin–orbit coupling, but for the values that name the coupling", "program": "dft", "known_error": "In our tests on 13 compounds of Ru, Rh or Os without moments, to which it gave under 2.3 eV, HSE06's gap was always wider than the measured one, by 0.35 eV on average."}, "notes": ["If this gap lies between the filled and the empty d levels of Pt and Rh, excitations within that shell can absorb light far below it.", "HSE06's band edges were sought on its k-mesh, at points where the ground state's bands lie at or near their edges, and where its own levels pointed to a narrower gap. So a place that symmetry doesn't fix is usually taken from those bands, and is only rough.", "The change that spin–orbit coupling makes to the gap is from HSE06 made self-consistent with it.", "Coordinates of k are in the reciprocal axes of the conventional cell."], "values": {"band_gap_eV": 3.15, "gap_type": "indirect, but nearly direct", "valence_top_at": "near k = (0, 0.33, 1.17)", "conduction_bottom_at": "zone-boundary point k = (0, 0.5, 1)", "least_direct_gap_eV": 3.18, "least_direct_gap_at": "near k = (0, 0.43, 1)", "band_gap_with_spin_orbit_eV": 3.2, "least_direct_gap_with_spin_orbit_eV": 3.23}, "structure": {"cell": {"a": 6.196, "c": 15.658}, "sites": [["Na", "9d", 0.5, 0, 0.5], ["Pt", "3a", 0, 0, 0], ["Rh", "9e", 0.5, 0, 0], ["O", "6c", 0, 0, 0.2668], ["O", "18h", 0.1646, 0.8354, 0.0646]], "relaxed_in": "r²SCAN", "starting_structure": "a calculated one from the Alexandria database"}, "ground_state": {"method": "r²SCAN", "program": "dft", "energy_above_hull_meV_per_atom": 15, "band_gap_eV": 1.7, "band_gap_with_spin_orbit_eV": 1.73, "magnetic_order": "none"}, "notes_on_the_results": {"notes": ["At their nearest, the two edges' k-points lie 0.21 Å⁻¹ apart."]}, "run_times": {"this_property": ["HSE06 single point with band energies, 2 runs (15 atoms): 16 s (3×3×3 k-mesh, bands at 3 k-points) and 30 s (4×4×4 k-mesh, bands at 2 k-points) on 16 vCPUs (Intel Xeon).", "HSE06+SOC single point with band energies (15 atoms, 3×3×3 k-mesh, bands at 3 k-points): 2.1 min on 16 vCPUs (Intel Xeon).", "Together these used 45 vCPU-minutes."]}}